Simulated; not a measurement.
{"formula": "LaHf2Ni9", "space_group": "R-3m", "property": "Bader charges", "method": {"name": "r²SCAN, with Bader's analysis of the density", "program": "our DFT code", "known_error": "In our tests on over 100 crystals, our DFT code's and VASP's mean charges of an element differed by 0.01 e in the median, and by about 0.3 e at most, in perchlorates, where our DFT code's match a calculation with all the electrons."}, "notes": ["Sites are numbered by element in the order of the structure's list, and are given only where an element's atoms differ by 0.05 e or more.", "A Bader charge is not an oxidation state: in a salt it's usually smaller, and in an alloy it also counts how the atoms share the space.", "Our own script averages the atoms' charges, and gives any maximum of the density on a bond between two like atoms of a non-metal or metalloid to those atoms.", "Electrons between the atoms, as in an electride, count as an atom's unless the density has a maximum there.", "The values leave out spin–orbit coupling."], "caution": "The crystal's structure or ground state is in some doubt; see the notes after the results.", "values": {"mean_charges_e": {"La": 1.33, "Hf": 1.55, "Ni": -0.49}, "charges_of_unlike_sites_e": {"Ni1": -0.56, "Ni2": -0.28, "Ni3": -0.55}, "mean_basin_volumes_Å3": {"La": 18.7, "Hf": 13.6, "Ni": 13.0}}, "structure": {"cell": {"a": 4.884, "c": 23.662}, "sites": [["La", "3a", 0, 0, 0], ["Hf", "6c", 0, 0, 0.1416], ["Ni", "3b", 0, 0, 0.5], ["Ni", "6c", 0, 0, 0.3334], ["Ni", "18h", 0.164, 0.836, 0.2461]], "relaxed_in": "r²SCAN", "starting_structure": "a calculated one from the Alexandria database"}, "ground_state": {"method": "r²SCAN", "program": "our DFT code", "energy_above_hull_meV_per_atom": 54, "magnetic_order": "ferromagnetic", "kind_of_order_is_decided_in_this_method": false}, "notes_on_the_results": {"notes": ["The remaining notes are on the crystal's structure and ground state.", "The magnetic order is undecided, since the lowest states are too close to rank with confidence. DFT often gives a metal weak moments that the real one lacks, so this one's may not be real."]}, "run_times": {"this_property": ["Our DFT code, r²SCAN single point with Bader charges (12 atoms, 500 k-points, spin-polarised): 84 s on 16 vCPUs (Intel Xeon)."]}}